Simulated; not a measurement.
{"formula": "Y3NiZn", "space_group": "Fmmm", "property": "relaxed structure and formation energy", "method": {"name": "r²SCAN", "program": "dft", "known_error": "On alloys and other crystals with few anions or none in our tests, it missed measured formation enthalpies by 0.05 eV per atom and volumes by 1.5% on average. Its competing phases and elements may have used any of our builds. Put on one zero, their energies agreed within 0.13 meV per atom in nine of ten, but about one magnetic run in fifty ended in another state."}, "notes": ["A learned potential took the relaxation's first steps, and DFT finished it. No distortion of lower symmetry was looked for, except any that an order of spins or orbitals brings, so the crystal may be unstable against one.", "The hull is built from a list of measured and predicted phases of these elements, in the same method. Most of those were relaxed by a learned potential and then loosely by DFT, which in a few left the potential's cell as it was.", "In our tests the cohesive energies of 22 transition metals missed by 0.4 eV per atom on average, and a compound carries its elements' errors in proportion.", "The states at the Fermi level are averaged over about 0.1 eV.", "A label such as Y1 counts that element's sites, in the structure's order.", "The formation energy is relative to hcp Y (ferromagnetic in r²SCAN, unlike the real metal; the moments lower that metal by about 40 meV per Y atom), ferromagnetic fcc Ni and hcp Zn.", "Our list of phases has no other structure of this formula, so none was compared."], "caution": "Some of these results are doubtful; see the notes after them.", "structure": {"cell": {"a": 6.356, "b": 9.136, "c": 15.987}, "sites": [["Y", "8i", 0, 0, 0.2006], ["Y", "16m", 0, 0.1878, 0.3971], ["Ni", "8f", 0.25, 0.25, 0.25], ["Zn", "8g", 0.19, 0, 0]], "relaxed_in": "r²SCAN", "before_relaxation": {"source": "a calculated one from the Alexandria database", "space_group": "C2/m", "cell": {"a": 9.772, "b": 6.382, "c": 8.684, "beta": 116.54}, "sites": [["Y", "4i", 0.0323, 0, 0.2419], ["Y", "4i", 0.2938, 0, 0.6814], ["Y", "4i", 0.3135, 0, 0.1217], ["Ni", "4g", 0, 0.2974, 0], ["Zn", "4h", 0, 0.3005, 0.5]]}}, "values": {"formation_energy_eV_per_atom": -0.246, "energy_above_hull_meV_per_atom": 67, "cohesive_energy_eV_per_atom": 3.94, "band_gap_eV": 0.0, "states_at_fermi_level_per_eV_per_atom": 0.78, "unenhanced_sommerfeld_coefficient_mJ_per_K2_per_mol_of_atoms": 1.84, "density_g_per_cm3": 5.59, "volume_Å3_per_atom": 23.21, "magnetic_order": "none", "dimensions_of_bonding": 3, "is_polar": false, "nearest_neighbours_Å": {"Zn–Zn": 2.42, "Y–Ni": 2.89}, "neighbours": {"Y1": "4 Ni at 2.89 Å, 6 Y (2 at 3.25, 2 at 3.55 and 2 at 3.58 Å) and 2 Zn at 3.43 Å", "Y2": "2 Ni at 2.89 Å, 4 Zn (2 at 3.09 and 2 at 3.51 Å) and 6 Y at 3.25 to 3.58 Å", "Ni": "8 Y at 2.89 Å and 2 Ni at 3.18 Å", "Zn": "1 Zn at 2.42 Å and 10 Y (4 at 3.09, 2 at 3.43 and 4 at 3.51 Å)"}, "lowest_mixture_of_other_formulas": [{"formula": "Y2Zn", "space_group": "Pnma", "share_of_atoms": 0.6, "formation_energy_eV_per_atom": -0.273, "structure_is_from": "OQMD"}, {"formula": "YNi", "space_group": "Pnma", "share_of_atoms": 0.4, "formation_energy_eV_per_atom": -0.374, "structure_is_from": "the Materials Project"}], "energy_above_that_mixture_meV_per_atom": 67}, "notes_on_the_results": {"notes": ["The crystal's relaxation moved far from the starting structure.", "The crystal's relaxation began in space group C2/m with 10 atoms in the primitive cell, and ended within 0.03 Å of the higher symmetry of space group Fmmm.", "No lower state came from starting with parallel or opposed spins. The relaxation ended with a net 0.29 μB in its cell of 10 atoms, which counts as only a trace, so the final run had no spin."]}, "run_times": {"relaxation_and_ground_state": ["The learned potential PET-OMat, first guess at the structure, which DFT may not use (10 atoms): 9 s on 4 vCPUs (AMD EPYC).", "r²SCAN single point, 3 runs (10 atoms): from 12 s (180 k-points, light settings) to 18 s (48 k-points, spin-polarised) on 4 vCPUs (AMD EPYC), summing to 45 s.", "r²SCAN single point, 8 runs (spin-polarised, light settings): from 15 s (10 atoms, 180 k-points) to 68 s (20 atoms, 90 k-points) on 16 vCPUs (AMD EPYC), summing to 3.8 min.", "r²SCAN relaxation, 3 runs (10 atoms): from 13 s (384 k-points, 4 steps) to 54 s (168 k-points, spin-polarised, 10 steps) on 16 vCPUs (AMD EPYC), summing to 1.9 min.", "r²SCAN single point with band energies (10 atoms, 180 k-points, bands at 253 k-points): 12 s on 16 vCPUs (AMD EPYC).", "Together these used 97 vCPU-minutes."]}}